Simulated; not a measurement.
{"formula": "Bi2O2Te", "space_group": "I4/mmm", "property": "orbital make-up of the electronic states", "method": {"name": "r²SCAN, with Löwdin's projections of the states", "program": "our DFT code", "known_error": "In our tests on 61 crystals, our DFT code and VASP agreed within 0.05 eV on a centre and 1 point on a share nine times in ten, but another choice of orbitals often changes a share by 10 to 60% of itself, and typically moves a centre by 0.1 eV, or by 0.3 for an early metal's d and 0.7 for a metal's p."}, "notes": ["Our DFT code projects the states on free atoms' orbitals, made orthogonal by Löwdin's method, and our own script averages over energy, so counts and shares are approximate.", "A shell's centre is the mean energy of the middle 80% of its filled states, over all its element's atoms, and its marks are the means around their 10% and 90% points. Its count includes its share of the bonds, so a formally empty shell has one too.", "What a shell has below the lowest energy that is counted, as in the 2s bands of N, O and F, is left out, so its count can be short.", "Energies are from the valence-band top, and states are counted down to −12 eV, or −17 for Bi 6s and Te 5s. A shell may have gaps between its marks, so its centre is a mean and needn't be a level. Weight in a distant band can pull a mark far out, and the centre too.", "The shares of the highest filled and the lowest empty state are means over any states that are degenerate with them. Those within 0.3 eV can differ, since a flatter band nearby can outweigh that state.", "The rest of the states lies in shells that aren't named, such as most elements' outer s, or in no orbital, as between the atoms.", "These states are calculated without spin–orbit coupling, which would split Bi 6p and Te 5p, and could mix or swap the make-up of the band edges.", "The remaining notes are on the crystal's structure and ground state.", "Without spin–orbit coupling, the gap in r²SCAN of a compound of Pb, Bi or Po can be far wider than the real one, as it is in PbTe and Bi₂Te₃.", "With spin–orbit coupling a gap in r²SCAN is usually too narrow, so it needn't be nearer the real one than the gap without."], "values": {"filled_shells": {"Bi 6s": {"electrons_per_atom": 1.8, "centre_eV": -10.36, "lower_mark_eV": -12.1, "upper_mark_eV": -2.9}, "Bi 6p": {"electrons_per_atom": 1.6, "centre_eV": -4.83, "lower_mark_eV": -7.4, "upper_mark_eV": -2.1}, "O 2p": {"electrons_per_atom": 4.9, "centre_eV": -4.53, "lower_mark_eV": -7.4, "upper_mark_eV": -2.4}, "Te 5s": {"electrons_per_atom": 1.9, "centre_eV": -10.52, "lower_mark_eV": -12.1, "upper_mark_eV": -8.0}, "Te 5p": {"electrons_per_atom": 4.7, "centre_eV": -1.85, "lower_mark_eV": -4.6, "upper_mark_eV": -0.7}}, "shares_within_0.3_eV_of_the_valence_band_top_percent": {"Te 5p": 93, "Bi 6p": 3, "O 2p": 2, "the rest": 2}, "shares_within_0.3_eV_of_the_conduction_band_bottom_percent": {"Bi 6p": 75, "Te 5p": 4, "O 2p": 2, "Te 5s": 2, "the rest": 17}, "shares_of_the_highest_filled_state_percent": {"Te 5p": 98, "the rest": 1}, "shares_of_the_lowest_empty_state_percent": {"Bi 6p": 81, "the rest": 19}}, "structure": {"cell": {"a": 3.989, "c": 12.79}, "sites": [["Bi", "4e", 0, 0, 0.3458], ["O", "4d", 0, 0.5, 0.25], ["Te", "2a", 0, 0, 0]], "relaxed_in": "r²SCAN", "starting_structure": "a calculated one from the Materials Project"}, "ground_state": {"method": "r²SCAN", "program": "our DFT code", "energy_above_hull_meV_per_atom": 0, "magnetic_order": "none"}, "run_times": {"this_property": ["Our DFT code, r²SCAN single point with density of states (5 atoms, 8×8×8 k-mesh, 15×15×15 k-mesh for the density of states): 34 s on 4 vCPUs (Intel Xeon)."]}}